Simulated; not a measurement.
{"formula": "CoPdO2", "space_group": "R-3m", "property": "the elastic constants, and the bulk, shear and Young's moduli, in a hybrid", "method": {"name": "small strains in a hybrid, starting from the crystal as relaxed in PBE0", "program": "dft", "run_in": "PBE0", "as_run": ["The DFT code strained the relaxed crystal in PBE0. Its stresses are corrected for a coarse k-mesh by runs of r²SCAN. r²SCAN has next to no gap there, so that correction is rough. With unscreened exchange a metal's shear constants may be further off."], "by_quantity": ["bulk modulus: PBE0, Hill's mean"], "in_general": "The crystal is strained slightly along each independent direction, in the hybrid that relaxed it and its own magnetic order. Each cell's atoms are relaxed on a coarse k-mesh, and r²SCAN's change of stress on a fine one corrects for that, except in a magnetic or correlated insulator, or where a strain nearly closes r²SCAN's gap. The moduli are Hill's means at 0 K. The DFT code relaxes the crystal and each strained cell's atoms, and gives the stresses. Our own scripts combine them and fit the constants.", "caveats": ["Those differ slightly, which adds to the error of any difference between the runs, and can by itself fail a check."]}, "caution": "Some of these results are doubtful; see the notes after them.", "values": {"bulk_modulus_in_GPa": 234, "shear_modulus_in_GPa": 103, "Young's_modulus_in_GPa": 270}, "structure": {"cell": {"a": 2.829, "c": 17.608}, "sites": [["Co", "3a", 0, 0, 0], ["Pd", "3b", 0, 0, 0.5], ["O", "6c", 0, 0, 0.3873]], "relaxed_in": "PBE0", "starting_structure": "a calculated one from the Materials Project"}, "notes_on_the_results": {"notes": ["The DFT code strained the relaxed crystal in PBE0. Its stresses are corrected for a coarse k-mesh by runs of r²SCAN. r²SCAN has next to no gap there, so that correction is rough. With unscreened exchange a metal's shear constants may be further off.", "Elastic constants in GPa (atoms relaxed under strains of about 2%, x along a and y in the plane of a and b): C₁₁ = 355, C₁₂ = 139, C₁₃ = 133, C₃₃ = 652, C₄₄ = 67.4, C₁₄ = −5.4.", "A polycrystal, by Hill's mean: bulk modulus 234 GPa, shear modulus 103 GPa, Young's modulus 270 GPa, Poisson's ratio 0.31.", "With 800 k-points on the coarse mesh in place of 675, the bulk and shear moduli are 234 and 107 GPa, and single strains' stiffnesses move by up to 10%.", "Held at the hybrid's lattice and not its own, and with its atoms relaxed, r²SCAN gives a bulk modulus of 237 GPa and a shear modulus of 96.0 GPa."], "on_the_method": {"caveats": ["With 800 k-points on the coarse mesh in place of 675, the bulk and shear moduli are 234 and 107 GPa, and single strains' stiffnesses move by up to 10%."]}}, "run_times": {"this_calculation": ["r²SCAN relaxation in a fixed cell for the elastic constants, 5 runs (4 atoms, 26×26×26 k-mesh): from 22 s (3 steps) to 4.5 min (4 steps) on 16 vCPUs, summing to 12 min.", "PBE0 relaxation in a fixed cell for the elastic constants, 4 runs (4 atoms, 675 k-points, 3 steps): 1.9 to 8.6 min each on 16 vCPUs, summing to 16 min.", "r²SCAN single point for the elastic constants, 8 runs (4 atoms): from 7 s (675 k-points) to 9 s (800 k-points) on 4 vCPUs (AMD EPYC), summing to 65 s.", "r²SCAN single point for the elastic constants, 4 runs (4 atoms, 26×26×26 k-mesh): 23 to 49 s each on 16 vCPUs, summing to 2.4 min.", "PBE0 single point for the elastic constants, 4 runs (4 atoms, 800 k-points): 71 s to 2.1 min each on 16 vCPUs, summing to 6.6 min.", "Together these used 9.8 vCPU-hours."]}}